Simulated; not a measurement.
{"formula": "LaNiIrSn2", "space_group": "P4/nmm", "property": "Mössbauer parameters", "of": {"nucleus": "193Ir"}, "method": {"name": "r²SCAN", "program": "dft", "known_error": "These runs use's own PAW data, which differ from the ground state's."}, "notes": ["Spin–orbit coupling is left out, which can move the gradients at and beside Ir and Sn. In our tests it moved some heavy elements' by next to nothing, and Bi's in Bi₂Se₃ by over half."], "structure": {"origin_choice": 2, "cell": {"a": 4.45, "c": 10.521}, "sites": [["La", "2c", 0.25, 0.25, 0.247], ["Ni", "2c", 0.25, 0.25, 0.6234], ["Ir", "2a", 0.75, 0.25, 0], ["Sn", "2b", 0.75, 0.25, 0.5], ["Sn", "2c", 0.25, 0.25, 0.8619]], "relaxed_in": "r²SCAN", "starting_structure": "a calculated one from the Open Quantum Materials Database"}, "values": {"sites": {"Ir": {"isomer_shift_mm_per_s": -0.73, "quadrupole_splitting_mm_per_s": -0.56, "Vzz_1e21_V_per_m2": -3.61, "asymmetry": 0, "Vzz_axis": "along c"}}}, "ground_state": {"method": "r²SCAN", "program": "dft", "energy_above_hull_meV_per_atom": 0, "magnetic_order": "none"}, "notes_on_the_results": {"notes": ["The parameters are for atoms at rest. Velocities are for the γ ray of 73 keV. The splitting has the sign of eQVzz, for the ground level's tabulated quadrupole moment Q of +751 mb (Stone, IAEA, INDC(NDS)-0833, 2021).", "By Löwdin's projections in the DFT code, Ir's d orbitals hold 8.15 electrons, and dxy + dx²−y² − (dxz + dyz)/2 − dz² is −0.15, with z along the axis of Vzz. These counts move charge from anions to cations, so they compare only between sites with like neighbours, and to about 0.03 electron. A positive imbalance makes Vzz more positive, but uneven p orbitals, which aren't counted, often outweigh it.", "The isomer shift is against Ir metal, from the density at the nucleus by a straight line that is fitted to the measured shifts of 7 sites. So few sites make the known error itself unsure, and five of them are complex ions, which we calculated in salts of our own choice."]}, "run_times": {"this_property": ["r²SCAN single point with electric field gradients (10 atoms, 1,960 k-points): 2.4 min on 4 vCPUs (Intel Xeon).", "r²SCAN single point with electric field gradients on a coarser k-mesh as a check (10 atoms, 864 k-points): 59 s on 4 vCPUs (Intel Xeon).", "r²SCAN single point (10 atoms, 432 k-points): 40 s on 4 vCPUs (AMD EPYC).", "Together these used 16 vCPU-minutes."]}}